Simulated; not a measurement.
{"formula": "IrGa2Sn", "space_group": "Cmcm", "property": "plasma frequency and Fermi velocity", "method": {"name": "r²SCAN", "program": "The DFT code and BoltzTraP2 26.3.1", "known_error": "In our tests on 28 metals, its plasma frequencies missed the measured ones by 13% in the median and were mostly too high, most of all in the magnets Fe and FeSn, at 1.7 and 2.6 times the measured."}, "notes": ["BoltzTraP2 interpolated the bands from 248 irreducible k-points. The sums over the Fermi surface are at 300 K, without spin–orbit coupling. The plasma frequency is Drude's, unscreened. All electrons are taken to have one mean free path λ, which isn't calculated. Correlations that make electrons heavier are left out.", "The remaining notes are on the crystal's structure and ground state.", "r²SCAN puts grey tin, the reference for Sn, about 0.1 eV per atom too far below white tin, the metal (against the real difference in Mehl et al., arXiv:2010.07168). So a metal's formation energy can be about 0.1 eV too high for each Sn atom, as our fit to measured intermetallics also finds, with a wide scatter. That changes its energy above the hull only where elemental Sn is a competing phase."], "structure": {"cell": {"a": 3.793, "b": 9.069, "c": 8.246}, "sites": [["Ir", "4c", 0, 0.2179, 0.25], ["Ga", "8f", 0, 0.3596, 0.5404], ["Sn", "4c", 0, 0.9287, 0.25]], "relaxed_in": "r²SCAN", "starting_structure": "a calculated one from the Alexandria database"}, "values": {"plasma_frequency_eV": 4.29, "rms_fermi_velocity_1e5_m_per_s": 6.57, "resistivity_times_mean_free_path_1e-16_ohm_m2": 18.5, "lowest_plasma_frequency_eV": 3.7, "highest_plasma_frequency_eV": 5.22, "resistivity_times_mean_free_path_along_best_axis_1e-16_ohm_m2": 13.4, "resistivity_times_mean_free_path_along_worst_axis_1e-16_ohm_m2": 23.0}, "ground_state": {"method": "r²SCAN", "program": "dft", "energy_above_hull_meV_per_atom": 115, "magnetic_order": "none"}, "notes_on_the_results": {"notes": ["The plasma frequency is 5.22 eV along a, 3.79 along b and 3.70 along c, with a root mean square of 4.29. On their own k-mesh, these sums have 0.29 states per eV and atom at the Fermi level.", "The resistivity times λ is 13.4 × 10⁻¹⁶ Ω m² along a, 22.7 along c and 23.0 along b, with a harmonic mean of 18.5."]}, "run_times": {"this_property": ["r²SCAN single point with band energies (8 atoms, 384 k-points, bands at 118 k-points): 21 s on 4 vCPUs (AMD EPYC).", "r²SCAN single point with band energies, 2 runs (8 atoms, 384 k-points): 9 s (bands at 248 k-points) and 13 s (bands at 320 k-points) on 16 vCPUs (AMD EPYC).", "BoltzTraP2, band interpolation and Boltzmann transport, 2 runs (8 atoms, 4 bands): 5 s (118 irreducible k-points) and 5 s (248 irreducible k-points) on 4 vCPUs (AMD EPYC).", "Together these used 7.9 vCPU-minutes."]}}